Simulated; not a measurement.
{"formula": "W2Ru5AlB2", "space_group": "P4/mbm", "property": "electric field gradients and quadrupole couplings", "method": {"name": "r²SCAN", "program": "dft", "known_error": "In our tests on 74 crystals, 83 quadrupole couplings of various elements lay typically 10% from the measured ones, and within 25% four times in five, though small ones can be far off."}, "notes": ["The gradients are for atoms at rest. Vzz is the tensor's principal value of largest size. A coupling is the size of eQVzz/h, for the isotope's tabulated quadrupole moment Q (Stone, IAEA, INDC(NDS)-0833, 2021). A site's number counts its element's sites in the structure's order.", "Spin–orbit coupling is left out, which can move the gradients at and beside W. In our tests it moved some heavy elements' by next to nothing, and Bi's in Bi₂Se₃ by over half.", "We haven't compared a gradient at W with measurement, so the known error doesn't cover it."], "caution": "Some of these results are doubtful; see the notes after them.", "values": {"sites": {"W": {"Vzz_1e21_V_per_m2": -19.9, "asymmetry": 0.8}, "Ru1": {"Vzz_1e21_V_per_m2": 3.39, "asymmetry": 0.26, "isotope": "101Ru", "quadrupole_coupling_size_MHz": 37.7, "highest_NQR_line_MHz": 11.2}, "Ru2": {"Vzz_1e21_V_per_m2": 3.33, "asymmetry": 0.45, "isotope": "101Ru", "quadrupole_coupling_size_MHz": 37.0, "highest_NQR_line_MHz": 10.7}, "Al": {"Vzz_1e21_V_per_m2": 0.24, "asymmetry": 0.0, "Vzz_axis": "along c", "isotope": "27Al", "quadrupole_coupling_size_MHz": 0.85, "highest_NQR_line_MHz": 0.255}, "B": {"Vzz_1e21_V_per_m2": -0.25, "asymmetry": 0.98, "isotope": "11B", "quadrupole_coupling_size_MHz": 0.241, "highest_NQR_line_MHz": 0.138}}}, "structure": {"cell": {"a": 9.233, "c": 2.893}, "sites": [["W", "4g", 0.1787, 0.6787, 0], ["Ru", "2c", 0, 0.5, 0.5], ["Ru", "8j", 0.0677, 0.2155, 0.5], ["Al", "2a", 0, 0, 0], ["B", "4g", 0.3748, 0.8748, 0]], "relaxed_in": "r²SCAN", "starting_structure": "a calculated one from the Alexandria database"}, "ground_state": {"method": "r²SCAN", "program": "dft", "energy_above_hull_meV_per_atom": 0, "magnetic_order": "none"}, "notes_on_the_results": {"notes": ["By Löwdin's projections, Al's p orbital along the axis of Vzz holds 0.72 electrons, and the two across it 0.81 each on average. These counts move charge from anions to cations, so they compare only between sites with like neighbours, and to about 0.03 electron. In our tests an imbalance of under 0.2 electron followed the gradient poorly.", "At W, Ru1, Ru2 and B, a coarser mesh of k-points may change the gradient by up to a quarter, or by 0.04 × 10²¹ V/m² where it is small.", "Where the asymmetry is near 1, Vzz's sign and axis say little."]}, "run_times": {"this_property": ["r²SCAN single point with electric field gradients, 2 runs (20 atoms): 12 s (352 k-points) and 17 s (750 k-points) on 16 vCPUs (AMD EPYC).", "r²SCAN single point (20 atoms, 352 k-points): 17 s on 16 vCPUs (AMD EPYC).", "Together these used 12 vCPU-minutes."]}}